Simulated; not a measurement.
{"formula": "Ra2BiTaO6", "space_group": "R-3", "property": "effective masses", "method": {"name": "r²SCAN without spin–orbit coupling or phonons, as the bare bands' conductivity masses, averaged over each edge's carriers at 300 K", "program": "The DFT code and BoltzTraP2 26.3.1", "known_error": "Without spin–orbit coupling, masses in compounds of Tl, Pb, Bi, Po or At can be far off, and in our tests on two lead chalcogenides were about four times the measured ones or more."}, "notes": ["A carrier's mass is the harmonic mean over directions.", "The distance to the next band is the least at one k-point, among the states within 0.1 eV of the edge.", "Spin–orbit coupling on its heavy atoms can change the masses markedly.", "Coordinates of k are in the reciprocal axes of the conventional cell.", "The remaining notes are on the crystal's structure and ground state.", "Nearly all the compounds of Ra from which the hull is built are copies of like elements' compounds, so a missing competing phase is likelier than usual.", "With spin–orbit coupling a gap in r²SCAN is usually too narrow, so it needn't be nearer the real one than the gap without."], "structure": {"cell": {"a": 6.138, "c": 15.005}, "sites": [["Ra", "6c", 0, 0, 0.2501], ["Bi", "3a", 0, 0, 0], ["Ta", "3b", 0, 0, 0.5], ["O", "18f", 0.0273, 0.4945, 0.2434]], "relaxed_in": "r²SCAN", "starting_structure": "a guess, made by putting other elements into another crystal's structure, with its cell estimated from like compounds, by learned potentials and a fit to DFT's volumes"}, "values": {"electron_mass_mₑ": 0.77, "electron_masses_by_direction_mₑ": {"in the ab plane": 0.76, "along c": 0.79}, "electron_density_of_states_mass_mₑ": 1.9, "effective_density_of_conduction_states_at_300_K_per_cm3": 6.7e+19, "conduction_bottom_at": "zone-boundary point k = (0.5, 0, 0.5)", "distance_to_the_next_conduction_band_eV": 0.16, "hole_mass_mₑ": 0.4, "hole_masses_by_direction_mₑ": {"in the ab plane": 0.4, "along c": 0.41}, "hole_density_of_states_mass_mₑ": 0.91, "effective_density_of_valence_states_at_300_K_per_cm3": 2.2e+19, "valence_top_at": "zone-boundary point k = (0, 0, 1.5)", "distance_to_the_next_valence_band_eV": 1.5}, "ground_state": {"method": "r²SCAN", "program": "dft", "energy_above_hull_meV_per_atom": 0, "magnetic_order": "none"}, "notes_on_the_results": {"notes": ["The conduction band comes within 0.02 eV of its bottom at the zone-boundary point k = (0, 0, 1.5) too.", "The remaining notes are on the crystal's structure and ground state.", "Without spin–orbit coupling, a wide gap in r²SCAN of an oxide of Bi is typically within about 10% of the measured edge of absorption."]}, "run_times": {"this_property": ["r²SCAN single point with band energies, 2 runs (10 atoms, 4×4×4 k-mesh): 15 s (bands at 60 k-points) and 16 s (bands at 90 k-points) on 4 vCPUs (Intel Xeon).", "r²SCAN single point with band energies, 4 runs (10 atoms, 4×4×4 k-mesh): from 9 s (bands at 261 k-points) to 19 s (bands at 320 k-points) on 16 vCPUs, summing to 63 s.", "BoltzTraP2, band interpolation and Boltzmann transport (10 atoms, 4 bands, 655 irreducible k-points): 35 s on 4 vCPUs (AMD EPYC).", "Together these used 21 vCPU-minutes."]}}